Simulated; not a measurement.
{"material": "amorphous As₂₉Ge₂₈Te₂₃Se₂₀", "nominal_atomic_percent": {"As": 29.0, "Ge": 28.0, "Se": 20.0, "Te": 23.0}, "how_its_cells_were_made": "A learned potential (a NEP) cooled 6 melts of about 100 atoms (starting temperature 1200 K) at 0.7 K/ps, under 0.3 GPa, and another, PET-MAD, annealed them. VASP, in r²SCAN+rVV10 without spin, then relaxed each glass's atoms and volume at 0 K. The melts were cooled under a load, which was chosen to bring six trial glasses near their measured densities. So fast a quench leaves more disorder than a real glass has, and the composition may really crystallise or unmix.", "cell": "Number 1 of 6. One cell's values scatter about the glass's.", "atoms_in_the_cell": {"As": 28, "Ge": 27, "Se": 19, "Te": 22}, "structure": {"method": "A learned potential's quench, last relaxed in r²SCAN+rVV10 by our DFT code.", "cubic_cell_side_angstrom": 14.157, "positions_angstrom": {"As": [[8.76, 14.06, 9.6], [7.34, 9.19, 14.11], [12.48, 2.26, 0.01], [6.85, 1.43, 10.1], [13.03, 12.74, 1.84], [9.33, 10.71, 8.16], [0.13, 11.66, 14.1], [7.92, 3.27, 8.76], [8.83, 10.35, 12.4], [9.45, 3.45, 3.07], [0.45, 13.83, 12.89], [2.66, 12.18, 2.62], [6.13, 5.11, 1.87], [12.3, 11.45, 12.57], [10.39, 8.97, 6.76], [2.01, 12.75, 8.06], [8.88, 9.0, 4.77], [10.53, 10.76, 14.16], [7.07, 10.3, 5.82], [12.16, 10.16, 5.42], [9.78, 1.69, 8.04], [0.55, 12.9, 3.72], [10.45, 10.58, 3.67], [8.94, 4.75, 10.43], [0.95, 1.17, 3.17], [8.18, 12.28, 6.67], [11.78, 2.03, 9.45], [12.93, 1.88, 4.11]], "Ge": [[12.97, 5.32, 12.15], [11.83, 3.1, 2.25], [2.49, 9.89, 3.53], [7.42, 0.21, 2.89], [12.36, 5.73, 4.6], [3.34, 7.19, 9.17], [5.76, 11.1, 3.91], [6.04, 2.9, 0.78], [2.83, 11.99, 10.21], [13.98, 3.92, 5.02], [9.73, 6.03, 13.29], [6.18, 6.21, 7.86], [14.07, 0.62, 0.96], [0.9, 5.65, 1.71], [10.34, 0.99, 11.12], [13.08, 7.76, 12.99], [10.01, 12.57, 5.1], [0.88, 8.12, 6.45], [11.39, 4.33, 10.24], [13.27, 8.08, 4.73], [13.24, 7.37, 9.5], [5.44, 5.73, 13.7], [3.26, 0.74, 8.32], [4.03, 8.65, 11.5], [5.62, 11.99, 12.33], [3.97, 6.94, 5.49], [2.64, 13.92, 11.78]], "Se": [[4.4, 13.74, 13.36], [5.71, 5.19, 5.78], [1.76, 4.6, 3.77], [4.85, 5.28, 9.61], [14.05, 9.23, 8.31], [0.35, 3.12, 7.19], [4.94, 8.28, 7.52], [2.03, 6.16, 7.16], [2.25, 9.99, 5.9], [5.41, 3.54, 12.74], [6.88, 12.17, 2.08], [12.48, 5.46, 2.16], [4.73, 9.08, 3.08], [11.62, 8.2, 11.03], [4.01, 12.61, 4.59], [9.66, 0.35, 3.71], [0.67, 6.18, 10.79], [7.88, 1.39, 0.85], [5.12, 10.04, 13.69]], "Te": [[7.32, 7.15, 12.4], [0.4, 8.64, 2.5], [11.08, 13.7, 13.26], [10.95, 8.18, 0.56], [0.01, 13.73, 9.34], [0.44, 3.68, 13.53], [11.57, 12.0, 8.85], [9.11, 2.86, 12.45], [3.14, 6.84, 13.4], [5.74, 1.76, 4.25], [12.15, 5.57, 8.01], [8.68, 5.71, 1.76], [10.0, 4.81, 5.24], [4.07, 1.87, 2.07], [2.5, 2.03, 6.19], [12.06, 13.45, 6.51], [5.36, 11.37, 9.87], [8.61, 6.75, 8.31], [2.79, 2.04, 10.51], [1.75, 10.05, 11.56], [7.98, 12.78, 12.77], [5.82, 0.71, 7.76]]}}, "density": {"method": "The volume that VASP's r²SCAN+rVV10 gave after the learned potential's quench.", "known_error": "It was about 4% under the measured density in 32 chalcogenide glasses and films.", "g_per_cm3": 4.9}, "thermal_conductivity": {"method": "Calculated by the harmonic theory of Allen and Feldman, in r²SCAN+rVV10 without spin, by our plane-wave PAW DFT code. That relaxed the cell's atoms again at its volume, to 0.003 eV/Å, and found its force constants by perturbation theory, at 300 eV and Γ. They were interpolated to 4×4×4 wavevectors, with the long-ranged forces of the Born charges. A mode's diffusivity sums its couplings to the others by the heat flux, and we gave that sum's delta function a Gaussian's standard deviation of 0.41 meV, which is four spacings of the lower half of the modes. The modes have Bose–Einstein statistics, and the structure is frozen at every temperature. Anharmonicity, the long free paths of sound waves, any electrons' heat and a film's interfaces are left out.", "known_error": "It usually reads low, and it failed its check on changes. For about 35 chalcogenide glasses and films at room temperature, it gave a median of about 0.75 of the measured value, and 0.6 to 1.15 for eight in ten. Most bulk selenides read about 0.7, as did Ge₂Sb₂Te₅, the best-measured film, while one laboratory's films and two Te-rich glasses mostly read high. It followed the changes among bulk Ge–Ga–Se glasses, but among like tellurides it did worse than assuming none. Other temperatures are unchecked, and many such glasses soften or crystallise below 600 K.", "cautions": ["Some of these results are doubtful; see the notes after them."], "at_300_k_w_per_m_k": 0.156, "along_x_y_and_z_at_300_k_w_per_m_k": [0.172, 0.169, 0.128], "by_temperature_w_per_m_k": {"100 K": 0.143, "150 K": 0.151, "200 K": 0.154, "250 K": 0.156, "300 K": 0.156, "400 K": 0.157, "500 K": 0.158, "600 K": 0.158}, "notes_on_the_results": {"cautions": ["In this cell, some interpolated modes away from Γ are imaginary, and are left out."]}}, "dielectric_response": {"method": "Perturbation theory in r²SCAN+rVV10 by our DFT code, on one shifted k-point, with the ions' part from the harmonic modes at Γ. One soft mode can dominate that part in a cell.", "known_error": "These weren't checked against measurements, and defect levels in a quenched cell's gap can inflate them. In 99 chalcogenide cells the electronic constant was a median 6% above that of a method in VASP, and the static one 9%. In this cell, the program warned that the k-points may be too few for this response.", "electronic_dielectric_constant": 12.2, "static_dielectric_constant": 18.9, "mean_born_charges_e": {"As": 0.18, "Ge": 2.0, "Se": -1.7, "Te": -1.21}}, "run_times": ["r²SCAN+rVV10 relaxation, perturbation theory with a field and Allen–Feldman sums in our DFT code (96 atoms): 927 s on 16 vCPUs (AMD EPYC)."]}